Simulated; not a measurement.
{"formula": "VMoO5", "space_group": "P4/n", "property": "the gap in a hybrid made for molecules, with unscreened exchange at long range", "method": {"name": "a long-range corrected hybrid, starting from the crystal as relaxed in r²SCAN+U+rVV10 (U = 1 eV on V and 2.7 eV on Mo)", "program": "dft", "settings": {"hybrid": "LC-wPBE"}, "run_in": "LC-ωPBE", "as_run": ["The DFT code calculated the crystal as relaxed in r²SCAN+U+rVV10, with no atom moved and in its magnetic order, in LC-ωPBE, which has no exact exchange at short range and 100% at long range, on PBE."], "in_general": "CAM-B3LYP (Yanai et al., 2004) and LC-ωPBE (Vydrov and Scuseria, 2006) lack a crystal's screening. Spin–orbit coupling and zero-point motion are left out. Allowing for those, in our tests CAM-B3LYP's gaps were 1 to 3 eV too wide in semiconductors and main-group oxides, and LC-ωPBE's 4 to 5, reaching 5 and 7 with partly filled d shells. CAM-B3LYP was within about 1 eV in alkali halides and alkaline-earth fluorides. The DFT code gives the levels and the moments. Our own scripts find the band edges, taking levels between the k-mesh's points from a like hybrid of shorter range."}, "structure": {"origin_choice": 2, "cell": {"a": 6.552, "c": 4.127}, "sites": [["V", "2c", 0.25, 0.25, 0.3434], ["Mo", "2a", 0.25, 0.75, 0], ["O", "2c", 0.25, 0.25, 0.7325], ["O", "8g", 0.0367, 0.6911, 0.7563]], "relaxed_in": "r²SCAN+U+rVV10 (U = 1 eV on V and 2.7 eV on Mo)", "starting_structure": "a measured one from the Crystallography Open Database"}, "values": {"band_gap_by_LC-ωPBE_in_eV": 8.87}, "notes_on_the_results": {"notes": ["The DFT code calculated the crystal as relaxed in r²SCAN+U+rVV10, with no atom moved and in its magnetic order, in LC-ωPBE, which has no exact exchange at short range and 100% at long range, on PBE.", "Band gap (LC-ωPBE): 8.87 eV, indirect, from X to M. The least direct gap is 8.92 eV, at M. r²SCAN+U+rVV10's own gap is 1.81 eV, and direct.", "Moments in LC-ωPBE: V 0.70 (0.67 before) μB, with a net moment of 0.00 μB per formula unit."]}, "run_times": {"this_calculation": ["LC-ωPBE single point (14 atoms, 54 k-points, spin-polarised): 84 s on 16 vCPUs (AMD EPYC).", "The DFT code, double-range-separated hybrid single point with band energies (14 atoms, 54 k-points, bands at 5 k-points, spin-polarised): 3.0 min on 16 vCPUs (AMD EPYC).", "Together these used 70 vCPU-minutes."]}}